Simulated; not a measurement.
{"formula": "BiZn2VO6", "space_group": "P-1", "property": "point defect", "of": {"defect": "N on O's site", "site": ["O", "2i", 0.4448, 0.6222, 0.1944]}, "method": {"name": "r²SCAN supercell at one k-point, searched from several starting structures in PBEsol, corrected for its size, and set against HSE06's band edges", "program": "VASP 6.6.1, with our DFT code for the band edges and the permittivity, and pydefect 0.10.1 for the correction", "known_error": "Twenty-four acceptors' levels were 0.26 eV from measured ones on average, and mostly too deep; formation energies were 0.5 eV off for Schottky and Frenkel pairs, nearly all in halides, and a like calculation of neutral oxygen vacancies was 0.8 eV off."}, "notes": ["N₂ and O₂ are taken as no richer than at 1000 K and 1 bar, and all else is at 0 K.", "Only the nearest neighbours are listed, so longer bonds may be left out. In such a compound of Bi and V, HSE06's gap may be too wide as well as too narrow, and the levels' depths err with it. The edges' error also passes into the formation energies of charged states, and of those with a shallow or localised carrier."], "caution": "Some of these results are doubtful; see the notes after them.", "structure": {"cell": {"a": 5.725, "b": 6.863, "c": 6.897, "alpha": 80.32, "beta": 79.11, "gamma": 80.56}, "sites": [["Bi", "2i", 0.2157, 0.2963, 0.2147], ["Zn", "2i", 0.2762, 0.9082, 0.5885], ["Zn", "2i", 0.2792, 0.3876, 0.6719], ["V", "2i", 0.2284, 0.8052, 0.1148], ["O", "2i", 0.009, 0.3131, 0.8941], ["O", "2i", 0.135, 0.6605, 0.6209], ["O", "2i", 0.1393, 0.9848, 0.279], ["O", "2i", 0.3373, 0.9058, 0.8823], ["O", "2i", 0.3581, 0.1904, 0.494], ["O", "2i", 0.4448, 0.6222, 0.1944]], "relaxed_in": "r²SCAN", "starting_structure": "a calculated one from the Materials Project"}, "values": {"host_band_gap_eV": 4.05, "stable_charges": [1, 0, -1], "transition_levels": [{"charges": "+1/0", "above_valence_band_eV": 0.65, "below_conduction_band_eV": 3.4}, {"charges": "0/-1", "above_valence_band_eV": 1.27, "below_conduction_band_eV": 2.78}], "formation_energy_with_fermi_level_at_valence_band_top_eV": {"+1": 2.71, "0": 3.36, "-1": 4.63}, "formation_energy_with_fermi_level_in_mid_gap_eV": 2.6, "growth_for_these_energies": {"favours_the_defect": "most", "chemical_potentials_from_elements_at_0_K_eV": {"N": -1.03, "O": -2.37}, "in_equilibrium_with": ["elemental Bi", "N₂ gas at 1000 K and 1 bar", "solid ZnO from the Materials Project", "solid BiVO₄ from the Materials Project", "solid ZnV₂O₄ from the Materials Project"]}, "unpaired_electrons": {"+1": 0, "0": 1, "-1": 0}, "capture_of_a_carrier": {"charge_before": 0, "captures": "electron", "zero_phonon_line_eV": 2.78, "relaxation_energy_eV": 0.8, "mean_phonon_energy_meV": 71, "huang_rhys_factor": 11.2, "classical_barrier_to_nonradiative_capture_eV": 1.24, "emission_peak_if_radiative_eV": 1.98, "emission_width_at_300_K_eV": 0.6}}, "ground_state": {"method": "r²SCAN", "program": "our DFT code", "energy_above_hull_meV_per_atom": 3, "magnetic_order": "none"}, "notes_on_the_results": {"notes": ["Charges from +1 to −1 were calculated, in a supercell of 80 atoms whose images lie 10.5 Å apart. There, at one mean-value k-point, away from Γ, VASP relaxed eleven defect structures with PBEsol, and then, with r²SCAN, the best at each charge that the defect held. A relaxation stops, often at its first step in the second functional, once it is predicted to gain under 4 meV more in the first or 8 meV in the second, and that gain is counted. One that runs out of steps may have up to 50 meV left. The size correction (after Kumagai and Oba) uses a static permittivity of 12.7 to 18.4 by axis. Of three sites it is on the one that is lowest at a charge of −1, by 0.20 and 0.21 eV in PBEsol. Its other charges were started only there, and on another site its levels may differ. Of the six sites that O has, only three were calculated.", "Aligned by the mean electrostatic potential, HSE06's valence-band top lies 0.59 eV below r²SCAN's, and its conduction-band bottom 0.47 eV above r²SCAN's, whose gap is 2.99 eV with the supercell's settings. These values leave out spin–orbit coupling, which narrows the ground state's gap by 0.03 eV. Unless it is said below, a deep level stays put while those edges move, so its depth changes by that edge's shift.", "At a charge of −1, it has 1 V at 1.71 Å and 1 Zn at 1.92 Å, where O had 1 V at 1.71 Å and 1 Zn at 1.96 Å. At a charge of 0, with one unpaired electron and 61% of the atoms' spin on one N, it has 1 V at 1.82 Å and 1 Zn at 1.97 Å, where O had 1 V at 1.71 Å and 1 Zn at 1.96 Å, and lies 0.3 Å off the site. At a charge of +1, it has 1 V at 1.82 Å, 1 Zn at 2.01 Å and 1 Bi at 2.22 Å, where O had 1 V at 1.71 Å and 1 Zn at 1.96 Å, and lies 0.4 Å off the site.", "These energies put the crystal 3 meV per atom above its competing phases of other formulas, which is within the functional's error, so it is taken as level with them, which narrows the chemical potentials' range or fixes them.", "At a charge of 0 the defect can capture an electron from the conduction-band bottom, which frees 2.78 eV. The atoms then move, by 2.7 amu^½ Å in mass-weighted distance, and give 0.80 eV to phonons, so the emission peaks at 1.98 eV. Of that relaxation, 0.28 eV is the correction for the cell's size, mostly for the ions' polarisation beyond it. The motion and its forces are only those within the cell. By the forces that set off that motion, the phonons' mean energy is 71 meV, and so the Huang–Rhys factor is 11. That makes the band 0.56 eV wide at half its height in the cold, and 0.60 eV at 300 K. The two states' parabolas cross 1.2 eV up, which is the classical barrier to capture without light. Any error in HSE06's gap passes into these energies. Stiff modes rule the phonons' mean energy, so the Huang–Rhys factor is a lower bound. The electron is taken from its band's edge, though by this method it first traps itself in this crystal, by 0.60 eV, which would lower the zero-phonon line by as much. In our tests in GaN, this method's emission peaks were 0.15 to 0.9 eV too low.", "The remaining notes are on the crystal's structure and ground state.", "Without spin–orbit coupling, a wide gap in r²SCAN of an oxide of Bi is typically within about 10% of the measured edge of absorption."]}, "run_times": {"this_property": ["Our DFT code, r²SCAN single point (20 atoms, 36 k-points): 10 s on 4 vCPUs (Intel Xeon Platinum 8488C).", "Our DFT code, HSE06 single point with band energies (20 atoms, 30 k-points, bands at 5 k-points): 3.4 min on 16 vCPUs (Intel Xeon).", "Our DFT code, r²SCAN single point with band energies (20 atoms, 80 k-points, bands at 4 k-points): 7 s on 16 vCPUs (Intel Xeon).", "Our DFT code, r²SCAN DFPT Γ-point phonons, permittivity and Born charges with their ground state (20 atoms, 36 k-points, further k-points of its own for the field's response): 37 s on 16 vCPUs (AMD EPYC).", "pydefect, finite-size charge corrections, 19 runs: 2 to 4 s each on 4 vCPUs (Intel Xeon), summing to 43 s.", "Its runs, timed or not, include those on the perfect crystal, and any on an element, but not those behind its hull of competing phases."]}}